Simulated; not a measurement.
{"formula": "Y2Si2O7", "space_group": "P2_1/c", "property": "point defect", "of": {"defect": "interstitial H"}, "method": {"name": "HSE06 supercell at one k-point, with the atoms held where r²SCAN left them after a search in PBEsol, and corrected for its size", "program": "VASP 6.6.1, with our DFT code for the band gap and the permittivities, and pydefect 0.10.1 for the correction", "known_error": "Hydrogen's levels were 0.09 eV from measured ones on average in eight semiconductors, though in wide gaps it came out deep where a shallow state is also seen."}, "notes": ["Charges from +1 to −1 were calculated, in a supercell of 88 atoms whose images lie 10.4 Å apart. There, at one mean-value k-point, away from Γ, VASP relaxed eleven defect structures with PBEsol, and then, with r²SCAN, the best at each charge that the defect held. A relaxation stops, often at its first step in the second functional, once it is predicted to gain under 4 meV more in the first or 8 meV in the second, and that gain is counted. One that runs out of steps may have up to 50 meV left. The size correction (after Kumagai and Oba) uses a static permittivity of 8.5 to 10.3 by axis.", "Only its likeliest places were calculated, so a lower one may have been missed. Only the nearest neighbours are listed, so longer bonds may be left out.", "The remaining notes are on the crystal's structure and ground state.", "The gap in r²SCAN is typically 20 to 30% too narrow, by our tests."], "caution": "Some of these results are doubtful; see the notes after them.", "values": {"host_band_gap_eV": 6.73, "stable_charges": [1, -1], "transition_levels": [{"charges": "+1/-1", "above_valence_band_eV": 4.33, "below_conduction_band_eV": 2.4}]}, "structure": {"cell": {"a": 4.701, "b": 10.852, "c": 5.595, "beta": 96.09}, "sites": [["Y", "4e", 0.388, 0.1507, 0.5927], ["Si", "4e", 0.1405, 0.6118, 0.3566], ["O", "2a", 0, 0, 0], ["O", "4e", 0.1178, 0.2019, 0.2512], ["O", "4e", 0.2946, 0.5513, 0.135], ["O", "4e", 0.3771, 0.6823, 0.5399]], "relaxed_in": "r²SCAN", "starting_structure": "a calculated one from the Materials Project"}, "ground_state": {"method": "r²SCAN", "program": "our DFT code", "energy_above_hull_meV_per_atom": 0, "magnetic_order": "none"}, "notes_on_the_results": {"notes": ["VASP then ran HSE06 on three of the defect's structures and on the perfect cell, with the atoms held. Those are the states that were stable in r²SCAN or might become so, and the hybrid hasn't tested any other charge. The valence-band top is the perfect cell's highest level, moved by r²SCAN's step from its k-point to the true top, and the gap of 6.7 eV is HSE06's by our DFT code.", "As the Fermi level rises through the gap, the defect's charge goes from +1 to −1. (+1/−1) lies 4.33 eV above the valence-band top and 2.40 eV below the conduction-band bottom. It takes more than one electron at once (negative U), and there the charge 0 lies 1.05 eV higher.", "Counting from the valence-band top, the study from r²SCAN's energies, in the same gap, has (+1/−1) at 4.23 eV.", "At a charge of +1, it has 1 O at 1.04 Å. At a charge of −1, it has 2 Y at 2.16 to 2.20 Å and 5 O at 2.39 to 2.57 Å.", "HSE06 often makes so wide a gap too narrow, by a few tenths of an eV or, in the widest, by over 2 eV, so levels may lie further from one edge or both than is given, and one just inside the true gap may be missed.", "Another form of this crystal is 1 meV per atom lower, so this one may be unstable to a distortion that this supercell can't hold."]}, "run_times": {"this_property": ["Our DFT code, r²SCAN single point (22 atoms, 40 k-points): 12 s on 4 vCPUs (Intel Xeon 6975P-C).", "Our DFT code, HSE06 single point with band energies (22 atoms, 20 k-points, bands at 3 k-points): 71 s on 16 vCPUs (AMD EPYC).", "Our DFT code, r²SCAN single point with band energies (22 atoms, 72 k-points, bands at 4 k-points): 15 s on 4 vCPUs (AMD EPYC).", "Our DFT code, r²SCAN DFPT Γ-point phonons, permittivity and Born charges with their ground state (22 atoms, 40 k-points, further k-points of its own for the field's response): 2.4 min on 4 vCPUs (Intel Xeon 6975P-C).", "pydefect, finite-size charge corrections, 13 runs: 3 to 4 s each on 4 vCPUs (AMD EPYC), summing to 40 s.", "Its runs, timed or not, include those on the perfect crystal, and the semilocal search for the defect's structures."]}}